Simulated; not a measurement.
{"formula": "YAg2CuF8", "space_group": "P-1", "property": "Bader charges", "method": {"name": "r²SCAN+U (U = 3 eV on Cu), with Bader's analysis of the density", "program": "our DFT code", "known_error": "In our tests on over 100 crystals, our DFT code's and VASP's mean charges of an element differed by 0.01 e in the median, and by about 0.3 e at most, in perchlorates, where our DFT code's match a calculation with all the electrons."}, "notes": ["Sites are numbered by element in the order of the structure's list, and are given only where an element's atoms differ by 0.05 e or more.", "A Bader charge is not an oxidation state: in a salt it's usually smaller, and in an alloy it also counts how the atoms share the space.", "Our own script averages the atoms' charges, and gives any maximum of the density on a bond between two like atoms of a non-metal or metalloid to those atoms.", "Electrons between the atoms, as in an electride, count as an atom's unless the density has a maximum there.", "The remaining notes are on the crystal's structure and ground state.", "r²SCAN+U can choose the wrong magnetic order, or give one to a crystal that really has none."], "caution": "The crystal's structure or ground state is in some doubt; see the notes after the results.", "structure": {"cell": {"a": 3.885, "b": 5.322, "c": 7.866, "alpha": 88.05, "beta": 89.47, "gamma": 87.21}, "sites": [["Ag", "2i", 0.4733, 0.479, 0.269], ["Y", "1a", 0, 0, 0], ["Cu", "1b", 0, 0, 0.5], ["F", "2i", 0.0219, 0.1314, 0.2762], ["F", "2i", 0.0219, 0.3364, 0.8279], ["F", "2i", 0.3861, 0.759, 0.4714], ["F", "2i", 0.4997, 0.7849, 0.9458]], "relaxed_in": "r²SCAN+U (U = 3 eV on Cu)", "starting_structure": "a calculated one from the Alexandria database"}, "values": {"mean_charges_e": {"Ag": 1.07, "Y": 2.42, "Cu": 1.41, "F": -0.75}, "charges_of_unlike_sites_e": {"F1": -0.76, "F2": -0.76, "F3": -0.71, "F4": -0.77}, "mean_basin_volumes_Å3": {"Ag": 16.8, "Y": 11.9, "Cu": 11.0, "F": 13.2}}, "ground_state": {"method": "r²SCAN+U", "program": "our DFT code", "energy_above_hull_meV_per_atom": 61, "magnetic_order": "ferrimagnetic"}, "notes_on_the_results": {"notes": ["The remaining notes are on the crystal's structure and ground state.", "The ground state's Fermi level lies about 0.2 eV below a gap of about 1.5 eV, with 1 hole between them for every 12 atoms.", "The crystal comes out as a metal with its U, which suits insulators: a U favours moments, and an order of charges or orbitals that would open a gap can be missed."]}, "run_times": {"this_property": ["Our DFT code, r²SCAN+U single point with Bader charges (12 atoms, 600 k-points, spin-polarised): 69 s on 16 vCPUs (AMD EPYC)."]}}